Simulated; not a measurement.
{"formula": "BaCd2AsP", "space_group": "P3m1", "property": "effective masses", "method": {"name": "r²SCAN+rVV10 without spin–orbit coupling or phonons, as the bare bands' conductivity masses, averaged over each edge's carriers at 300 K", "program": "The DFT code and BoltzTraP2 26.3.1", "known_error": "In our tests against HSE06 with spin–orbit coupling, r²SCAN's mean masses were 8% off for the electrons of 12 semiconductors and 13% off for the holes of nine, which were mostly too light."}, "notes": ["A carrier's mass is the harmonic mean over directions.", "The distance to the next band is the least at one k-point, among the states within 0.1 eV of the edge.", "Spin–orbit coupling splits a degenerate valence top, and can make the holes' density-of-states mass lighter."], "caution": "The crystal's structure or ground state is in some doubt; see the notes after the results.", "structure": {"cell": {"a": 4.461, "c": 7.623}, "sites": [["Ba", "1a", 0, 0, 0], ["Cd", "1b", "1/3", "2/3", 0.3616], ["Cd", "1c", "2/3", "1/3", 0.6206], ["As", "1b", "1/3", "2/3", 0.7316], ["P", "1c", "2/3", "1/3", 0.2614]], "relaxed_in": "r²SCAN+rVV10", "starting_structure": "a calculated one from the Open Quantum Materials Database"}, "values": {"electron_mass_mₑ": 0.17, "electron_masses_by_direction_mₑ": {"in the ab plane": 0.12, "along c": 2.5}, "electron_density_of_states_mass_mₑ": 0.43, "effective_density_of_conduction_states_at_300_K_per_cm3": 7.2e+18, "conduction_bottom_at": "A", "distance_to_the_next_conduction_band_eV": 0.14, "hole_mass_mₑ": 0.38, "hole_masses_by_direction_mₑ": {"in the ab plane": 0.31, "along c": 0.69}, "hole_density_of_states_mass_mₑ": 0.75, "effective_density_of_valence_states_at_300_K_per_cm3": 1.6e+19, "valence_top_at": "Γ", "distance_to_the_next_valence_band_eV": 0.0}, "ground_state": {"method": "r²SCAN+rVV10", "program": "dft", "energy_above_hull_meV_per_atom": 3, "magnetic_order": "none"}, "notes_on_the_results": {"notes": ["The conduction band comes within 0.02 eV of its bottom at Γ too.", "Two bands meet at the valence top, to within 5 meV.", "The remaining notes are on the crystal's structure and ground state.", "At its size, the gap in r²SCAN+rVV10 is typically 20 to 40% too narrow, by our tests, and can be under half the real one."]}, "run_times": {"this_property": ["r²SCAN+rVV10 single point with band energies, 3 runs (5 atoms, 196 k-points): from 13 s (bands at 1 k-point) to 25 s (bands at 207 k-points) on 4 vCPUs (Intel Xeon), summing to 54 s.", "r²SCAN+rVV10 single point with band energies, 4 runs (5 atoms, 196 k-points): from 9 s (bands at 252 k-points) to 11 s (bands at 320 k-points) on 16 vCPUs (Intel Xeon), summing to 41 s.", "BoltzTraP2, band interpolation and Boltzmann transport (5 atoms, 5 bands, 736 irreducible k-points): 36 s on 4 vCPUs (AMD EPYC).", "Together these used 17 vCPU-minutes."]}}